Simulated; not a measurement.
{"step": "Ni(cyclo[CCHCHCHCH])(Cp)* → Ni(Cp)* + cyclo[CCHCHCHCH]*", "abbreviations": {"Cp": "cyclopentadienyl, C5H5"}, "face": "Ni₂Al₃(10-11)", "about": "Part of a network of reactions for the thermal atomic layer deposition of Ni2Al3 on itself. The slab was cut from the crystal at rev-vdW-DF2's lattice (a = 4.023, c = 4.895 Å), and is 8.5 Å thick, with its lowest 56% of atoms held and Al outermost. In rev-vdW-DF2 it had the lowest surface energy of 27 endings of 9 low-index faces that aren't polar, each in its smallest cell, at chemical potentials midway between those of the film's equilibria with its two neighbouring solids. In rev-vdW-DF2's tests of this slab with Cl, CO and an adatom, a finer k-mesh than the energies' moved an energy of adsorption by up to 0.01 eV (0.9%), a wider cell (where the site was the same) by 0.01 eV (0.9%), and more held layers by 0.04 eV (2.9%), where the percentages are of those energies' mean size.", "method": "Plane-wave PAW DFT in our DFT code. rev-vdW-DF2 made the structures and vibrations, from starts that learned potentials proposed, and r²SCAN+rVV10, optB88-vdW and RPBE are single points on those structures. optB88-vdW is close kin to rev-vdW-DF2, so their agreement shows little, and RPBE has no dispersion, so it binds large fragments too weakly. A star marks what is adsorbed. Each fragment is alone in its cell on a clean face, where a film that grows is crowded and rough. Energies are electronic, with no zero-point energy unless they say so. The slab is Al96Ni48, with its lowest 80 atoms held, in a cell of 1.93 nm² by 25 Å, with a dipole correction. Its k-mesh is 2×2 shifted for structures and 3×3 for energies, which are extrapolated from a Gaussian smearing of 0.2 eV. Each energy had a search for lower electronic states. rev-vdW-DF2's also tested for a magnet, and the other methods have spin only where it found one. Wavenumbers are with the slab held still, so by the reduced mass the stretch of a bond to one of its atoms is too low, by up to about half where that atom is much the lighter. Reactants and products are each at their lowest found, and apart, from runs that aren't among those timed here. Atoms count as bonded within 1.22 times the sum of their covalent radii plus 0.1 Å, and hollows of different stacking aren't told apart.", "search": "The learned potential PET-MAD began 32 scans, and refined the lowest, which it also tried at 24 other places. Another learned potential climbed from 32 copies of the lowest tops. DFT tried 4 of the lowest paths, and a lower one may exist. Moves between sites and conformers are taken to be faster than the step. One calculator jumped between all these structures, which is the likely cause of any warning on its trajectory's energy.", "known_errors": ["Against 15 barriers of small molecules on Ru, Rh, Ir and NiAl, derived from measurements (three are those of functionals that match molecular beams, one of them RPBE), the mean absolute error was 0.41 eV (46% of the mean size) in rev-vdW-DF2, 0.50 (55%) in r²SCAN+rVV10, 0.35 (39%) in optB88-vdW and 0.16 (18%) in RPBE. On average rev-vdW-DF2 put the 7 from the gas 0.56 eV (77%) too low, the 5 splittings on the surface 0.29 eV (31%) too low and the 3 recombinations 0.28 eV (22%) too high. In rev-vdW-DF2, 29 differences between them of over 0.2 eV (0.87 on average) were 58% off, and 86% had the right sign. So rev-vdW-DF2 missed our pass mark (0.2 eV and 25%, with differences under 50% off and 85% right in sign). RPBE met it. Trends between faces are barely tested. No measured case had a halogen, a precursor or a large ligand, or was on Mo or a silicide.", "In all 26 whole reactions that were checked against tabulated enthalpies (of metal halides, carbonyls and RuO₄), all four methods put the way from the gaseous precursor to the film too far uphill, by a mean 1.6 to 1.9 eV a molecule (47% to 57% of the mean size). Their spread doesn't show this error, and how it's shared among the steps is unknown.", "A random 162 steps were searched again on PET-MAD alone, about three times as hard and from another seed. In rev-vdW-DF2 its top was over 0.1 eV lower (about 14% of a typical barrier) in 24, and that much higher in 11. Only 10 of the lower ones were converged saddles that lead to the products, and those were at most 0.5 eV lower.", "As a test of the program alone, VASP made r²SCAN+rVV10 single points on the same structures for 1099 steps of smaller fragments without spin. Its barriers differed from our DFT code's by a mean 0.004 eV (0.6% of their mean size), and by at most 0.03."], "outcome": "The top is a saddle that was converged on DFT's forces, with a negative curvature along its mode. DFT relaxations from its two sides gave the structures before and after it. Those could stop at 0.05 eV/Å, so either may be a shelf and no true minimum.", "top_above_the_reactants_eV": {"rev-vdW-DF2": 0.31, "r²SCAN+rVV10": 0.41, "optB88-vdW": 0.26, "RPBE": 0.31, "range": "0.15 eV, 47% of their mean size (0.15 eV without RPBE)"}, "reaction_energy_eV": {"rev-vdW-DF2": -0.73, "r²SCAN+rVV10": -0.84, "optB88-vdW": -0.74, "RPBE": -0.94, "range": "0.21 eV, 26% of their mean size (0.11 eV without RPBE)", "signs": "agree"}, "rates": {"about": "By transition-state theory, at kT/h over the highest in free energy of the top and the two sides, with no tunnelling, diffusion or count of equivalent paths. Where two fragments meet, a constant is per site, and is to be multiplied by both coverages. The adsorbate's atoms vibrate harmonically on a rigid slab, with imaginary modes and those under 50 cm⁻¹ raised to that, which understates the entropy of what is loosely bound.", "°C": [200, 300, 400], "forward": {"rev-vdW-DF2_zero_point_change_to_the_top_eV": -0.04, "rev-vdW-DF2_prefactor_over_the_top_at_300_°C_per_s": "3.2e+13", "log10_rate_constant_per_s": {"rev-vdW-DF2": [10.5, 11.1, 11.5], "r²SCAN+rVV10": [9.5, 10.3, 10.8], "optB88-vdW": [11.1, 11.6, 11.9], "RPBE": [10.6, 11.2, 11.6], "range": [1.6, 1.3, 1.1], "range_without_RPBE": [1.6, 1.3, 1.1]}}, "backward": {"rev-vdW-DF2_zero_point_change_to_the_top_eV": -0.08, "rev-vdW-DF2_prefactor_over_the_top_at_300_°C_per_s": "8.3e+12", "log10_rate_constant_per_s": {"rev-vdW-DF2": [2.7, 4.5, 5.8], "r²SCAN+rVV10": [0.5, 2.7, 4.3], "optB88-vdW": [3.2, 4.9, 6.2], "RPBE": [0.5, 2.7, 4.3], "range": [2.7, 2.2, 1.9], "range_without_RPBE": [2.7, 2.2, 1.9]}}}, "in_rev-vdW-DF2": {"apart": {"Ni(cyclo[CCHCHCHCH])(Cp)*": "Ni to 4 Al; C to 1 Al (×4)", "Ni(Cp)*": "Ni to 4 Al", "cyclo[CCHCHCHCH]*": "C to 1 Al (×3)"}, "along_the_path": {"before": {"eV_against_the_top_on_the_structures_mesh": -0.31, "parting_Ni1–C12_Å": 2.05, "bonded": "Ni to 4 Al; C to 1 Al (×4)"}, "top": {"eV_against_the_top_on_the_structures_mesh": 0.0, "parting_Ni1–C12_Å": 2.75, "bonded": "Ni to 4 Al; C to 1 Al (×3)"}, "after": {"eV_against_the_top_on_the_structures_mesh": -0.06, "parting_Ni1–C12_Å": 3.25, "bonded": "Ni to 4 Al; C to 1 Al (×4)"}}, "at_the_top": {"bonds_to_the_slab_Å": {"Ni1–Al(s)": [2.29, 2.36, 2.39, 2.48], "C2–Al(s)": [2.28], "C12–Al(s)": [2.01], "C13–Al(s)": [2.24]}, "own_bonds_Å": {"C2–C4": 1.45, "C4–C6": 1.39, "Ni1–C8": 2.09, "C6–C8": 1.44, "C2–C10": 1.46, "C8–C10": 1.43, "C12–C13": 1.45, "C13–C15": 1.44, "C15–C17": 1.39, "C12–C19": 1.42, "C17–C19": 1.43}, "bader_charge_e": -3.47, "bader_charges_e": {"Ni1": -1.43, "C2": -0.41, "C4": -0.14, "C6": -0.05, "C8": -0.14, "C10": -0.17, "C12": -0.64, "C13": -0.42, "C15": -0.08, "C17": -0.07, "C19": -0.23}, "work_function_eV": {"clean": 3.88, "with_it": 3.77}, "largest_move_of_a_slab_atom_Å": 0.35, "wavenumbers_cm-1": "58i 52 63 74 87 116 132 151 159 172 192 201 218 298 312 558 573 586 616 631 670 688 727 736 765 777 809 820 832 835 862 867 958 964 980 991 1020 1037 1047 1072 1095 1140 1214 1258 1271 1305 1326 1357 1370 1426 1428 3009 3016 3027 3029 3072 3097 3106 3121 3123", "structure_Å": "Ni1 0.00 0.00 1.42; C2 -1.67 2.97 2.28; H3 -2.61 3.45 2.60; C4 -0.38 3.59 2.54; H5 -0.19 4.66 2.51; C6 0.52 2.61 2.94; H7 1.58 2.78 3.17; C8 -0.15 1.34 3.01; H9 0.20 0.51 3.63; C10 -1.50 1.55 2.60; H11 -2.34 0.90 2.84; C12 2.23 -1.53 1.93; C13 3.54 -0.99 2.25; H14 3.73 0.08 2.40; C15 4.30 -2.02 2.91; H16 5.31 -1.91 3.31; C17 3.52 -3.17 2.96; H18 3.82 -4.13 3.39; C19 2.26 -2.88 2.36; H20 1.39 -3.54 2.38; Al(s) -1.07 -1.76 0.02; Al(s) 1.09 1.41 -0.13; Al(s) -1.60 0.88 0.03; Al(s) 1.54 -1.24 0.07; Al(s) -2.21 3.68 0.18; Al(s) 4.41 -0.84 0.19"}}, "notes": ["Whatever has over nine atoms other than H is in a wider cell than the rest. Each energy is taken against its own cell's clean slab."], "run_times": ["a search for a fragment's poses with the learned potential PET-MAD (164 atoms): 2,354 s on 16 vCPUs (AMD EPYC).", "a search for a step's saddles with the learned potential PET-MAD (164 atoms): 2,258 s on 16 vCPUs (Intel Xeon).", "rev-vdW-DF2 search for a saddle and its ends in our DFT code, with the learned potential PET-MAD choosing the steps, 2 runs (164 atoms): 2,702 to 5,336 s each on 16 vCPUs (AMD EPYC, Intel Xeon).", "rev-vdW-DF2 relaxation of a slab in our DFT code (144 atoms): 128 s on 16 vCPUs (Intel Xeon).", "rev-vdW-DF2 single point on a slab in our DFT code, with a search for lower electronic states, 3 runs (144 to 164 atoms): 90 to 758 s each on 16 vCPUs (Intel Xeon).", "r²SCAN+rVV10 single point on a slab in our DFT code, with a search for lower electronic states, 2 runs (144 to 164 atoms): 366 to 486 s each on 16 vCPUs (Intel Xeon).", "optB88-vdW single point on a slab in our DFT code, with a search for lower electronic states, 2 runs (144 to 164 atoms): 98 to 227 s each on 16 vCPUs (AMD EPYC, Intel Xeon).", "RPBE single point on a slab in our DFT code, with a search for lower electronic states, 2 runs (144 to 164 atoms): 75 to 345 s each on 16 vCPUs (AMD EPYC, Intel Xeon).", "searches for saddles and their ends with a learned potential, and not DFT (164 atoms): 11 s on one shared H100.", "rev-vdW-DF2 force constants of an adsorbate by finite differences in our DFT code, 4 runs (164 atoms): 976 to 3,488 s each on 16 vCPUs (AMD EPYC, Intel Xeon)."]}